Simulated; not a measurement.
{"formula": "TlAsSe2", "space_group": "P2_1/c", "property": "relaxed structure and ground state", "method": {"name": "r²SCAN+rVV10", "program": "dft", "spin_orbit_shift_from": {"band gap": "r²SCAN+rVV10+SOC", "formation energy": "r²SCAN+rVV10+SOC"}, "in_general": "The crystal is relaxed with density functional theory in a plane-wave PAW code, using r²SCAN+rVV10, with spin. That is r²SCAN, a meta-GGA functional, with the nonlocal rVV10 term for dispersion forces. DFT starts from a learned potential's guess (PET-MAD or PET-OMat) where that lies near the starting structure, and from the starting structure too where the guess goes far. A few collinear magnetic orders are tried wherever a moment survives, and the relaxation keeps the starting symmetry unless such an order lowers it. All this is at 0 K, for perfectly ordered crystals, without zero-point energy, spin–orbit coupling or a Hubbard U."}, "values": {"volume_Å3_per_atom": 27.45, "density_g_per_cm3": 6.61, "formation_energy_eV_per_atom": -0.282, "cohesive_energy_eV_per_atom": 2.99, "band_gap_eV": 1.16, "least_direct_gap_eV": 1.16, "formation_energy_with_spin_orbit_eV_per_atom": -0.247, "band_gap_with_spin_orbit_eV": 1.11, "magnetic_order": "none"}, "structure": {"cell": {"a": 6.258, "b": 23.682, "c": 12.416, "beta": 107.32}, "sites": [["Tl", "4e", 0.0546, 0.1796, 0.2783], ["Tl", "4e", 0.1395, 0.5655, 0.6044], ["Tl", "4e", 0.1523, 0.0771, 0.6179], ["Tl", "4e", 0.3253, 0.172, 0.9959], ["As", "4e", 0.2198, 0.708, 0.0045], ["As", "4e", 0.3701, 0.6871, 0.7456], ["As", "4e", 0.4038, 0.5538, 0.3561], ["As", "4e", 0.4217, 0.0559, 0.3955], ["Se", "4e", -0.0013, 0.6866, 0.7598], ["Se", "4e", 0.1511, 0.6946, 0.478], ["Se", "4e", 0.2209, 0.0631, 0.1636], ["Se", "4e", 0.2255, 0.5638, 0.1488], ["Se", "4e", 0.3423, 0.044, 0.8705], ["Se", "4e", 0.3464, 0.5432, 0.8877], ["Se", "4e", 0.4344, 0.1929, 0.5485], ["Se", "4e", 0.4402, 0.7145, 0.2153]], "relaxed_in": "r²SCAN+rVV10", "starting_structure": "a measured one from the Crystallography Open Database", "before_relaxation": {"space_group": "P2_1/c", "cell": {"a": 6.243, "b": 23.633, "c": 12.356, "beta": 106.66}, "sites": [["Tl", "4e", 0.0498, 0.1782, 0.2779], ["Tl", "4e", 0.1452, 0.5642, 0.6038], ["Tl", "4e", 0.152, 0.0743, 0.6166], ["Tl", "4e", 0.3366, 0.1716, 0.9951], ["As", "4e", 0.2152, 0.7027, 0.0051], ["As", "4e", 0.3765, 0.6894, 0.7474], ["As", "4e", 0.4101, 0.554, 0.3598], ["As", "4e", 0.4202, 0.0562, 0.3914], ["Se", "4e", 0.0105, 0.6903, 0.7627], ["Se", "4e", 0.1473, 0.6957, 0.4812], ["Se", "4e", 0.2256, 0.065, 0.1639], ["Se", "4e", 0.2292, 0.5674, 0.1479], ["Se", "4e", 0.3398, 0.0442, 0.8714], ["Se", "4e", 0.345, 0.5416, 0.885], ["Se", "4e", 0.4364, 0.1938, 0.5487], ["Se", "4e", 0.4432, 0.7148, 0.2196]]}}, "measured": ["Measured at an unlisted temperature: a = 6.243 Å, b = 23.633 Å, c = 12.356 Å and β = 106.66° (Wacker and Kutoglu, Zeitschrift für Kristallographie - New Crystal Structures, 2003; COD 8100311). The relaxed volume is 0.6% larger. In the measured cell, the relaxed fractional coordinates put every atom within 0.13 Å of its measured place."], "notes_on_the_results": {"notes": ["Relaxed TlAsSe₂: space group P2_1/c, 64 atoms in the primitive cell, 27.45 Å³ per atom, 6.61 g/cm³", "Neighbours: Tl1 and Tl3 have 7 Se at 3.08 to 3.51 Å. Tl2 and Tl4 have 7 Se at 3.14 to 3.70 Å, 1 As at 3.45 to 3.50 Å and 1 Tl at 3.77 Å [2 more As at 3.92 to 4.02 Å]. As1 has 3 Se (1 at 2.35, 1 at 2.47 and 1 at 2.57 Å) [AsSe₃ trigonal pyramid]. As2 and As3 have 3 Se at 2.36 to 2.49 Å and 1 Tl at 3.45 to 3.50 Å. As4 has 4 Se at 2.39 to 2.78 Å. Se1 has 1 As at 2.38 Å and 4 Tl (3 at 3.21 to 3.28 and 1 at 3.70 Å). Se2 and Se5 have 1 As at 2.35 to 2.36 Å and 4 Tl at 3.08 to 3.45 Å. Se3 has 2 As at 2.44 and 2.78 Å (87° apart) and 4 Tl at 3.14 to 3.50 Å. Se4, Se6, Se7 and Se8 have 2 As at 2.39 to 2.67 Å (92 to 99° apart) and 3 Tl at 3.20 to 3.59 Å.", "DFT ends in this structure both from the starting structure and from a learned potential's guess.", "Formation energy: −0.282 eV per atom, from hcp Tl (space group P6_3/mmc), grey As (space group R-3m) and trigonal Se (space group P3_121).", "Magnetism: no moments survive from a start with parallel spins.", "Band gap (r²SCAN+rVV10): 1.16 eV, direct, at a point near k = (0.5, 0.23, 0). Here k is in the reciprocal axes of the conventional cell.", "Band gap in r²SCAN+rVV10, with spin–orbit coupling: 1.11 eV, against 1.16 eV without it. With it the gap is direct, or nearly so.", "In r²SCAN+rVV10 the coupling raises the formation energy by 0.035 eV per atom, to −0.247."]}, "run_times": {"this_calculation": ["The learned potential PET-MAD, first guess at the structure, which DFT may not use (64 atoms): 17 s on 4 vCPUs (Intel Xeon).", "r²SCAN+rVV10 single point, 3 runs (64 atoms): from 22 s (6 k-points) to 65 s (8 k-points, spin-polarised) on 16 vCPUs, summing to 2.3 min.", "r²SCAN+rVV10 relaxation, 4 runs (64 atoms): from 77 s (6 k-points, 8 steps) to 10 min (24 k-points, 7 steps) on 16 vCPUs, summing to 16 min.", "r²SCAN+rVV10 single point with band energies, 3 runs (64 atoms, 8 k-points): from 85 s (bands at 26 k-points) to 4.3 min (bands at 55 k-points) on 16 vCPUs (Intel Xeon), summing to 7.2 min.", "r²SCAN+rVV10+SOC single point with band energies (64 atoms, 6 k-points, bands at 15 k-points): 5.1 min on 16 vCPUs (AMD EPYC).", "Together these used 8.2 vCPU-hours."]}}